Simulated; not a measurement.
{"formula": "LaMnN2", "space_group": "Pmmn", "property": "refractive index and optical absorption", "method": {"name": "r²SCAN by independent particles, moved to HSE06's gap, without excitons, local fields, phonons or spin–orbit coupling", "program": "dft", "known_error": "We have no test on magnets, and in our tests on 54 other crystals with direct gaps over 1.2 eV, it missed the refractive index measured below the gap by 3% on average."}, "notes": ["In a magnet one shift for all transitions is crude, and those within an ion's own shell, which colour many such crystals, are missing. r²SCAN misplaces the f levels of La, so the transitions from or to them are unreliable.", "HSE06 can hold up moments and open a false gap in a compound that is really a metal, as many with one d electron or a mixed valence are.", "The onsets share the error of HSE06's gap. In our tests on 44 magnetic insulators of 3d metals, HSE06 missed the measured gap, mostly an edge of absorption, by 0.7 eV on average, and was usually too wide.", "The remaining notes are on the crystal's structure and ground state.", "r²SCAN can choose the wrong magnetic order, or give one to a crystal that really has none."], "caution": "Some of these results are doubtful; see the notes after them.", "structure": {"origin_choice": 2, "cell": {"a": 3.547, "b": 3.896, "c": 7.774}, "sites": [["La", "2a", 0.25, 0.25, 0.1693], ["Mn", "2a", 0.25, 0.25, 0.5868], ["N", "2a", 0.25, 0.25, 0.8485], ["N", "2b", 0.25, 0.75, 0.5649]], "relaxed_in": "r²SCAN", "starting_structure": "a calculated one, made by putting other elements into a structure from the Materials Project or the Crystallography Open Database and relaxing it with the learned potential PET-OMat"}, "values": {"refractive_index_at_long_wavelengths": 3.24, "electronic_permittivity": 10.5, "refractive_index_at_589_nm": 4.06, "refractive_index_at_589_nm_by_polarisation": {"along a": 4.16, "along b": 4.26, "along c": 3.77}, "birefringence_at_long_wavelengths": 0.14, "birefringence_at_589_nm": 0.496, "abbe_number": null, "onset_of_direct_absorption_at_1_per_μm_eV": 1.62, "onset_above_band_gap_eV": 0.47, "onset_of_direct_absorption_at_10_per_μm_eV": 1.91, "direct_absorption_at_589_nm_per_μm": 15, "efficiency_of_an_ideal_solar_cell_0.5_μm_thick_by_direct_absorption_percent": 21.0}, "ground_state": {"method": "r²SCAN", "program": "dft", "energy_above_hull_meV_per_atom": 0, "magnetic_order": "antiferromagnetic"}, "notes_on_the_results": {"notes": ["Every transition is moved up by 0.57 eV, which makes the least direct gap 1.28 eV, as in HSE06. The band gap in HSE06 is 1.15 eV, and without phonons nothing is absorbed between the two.", "The transition across r²SCAN's least direct gap is weak: its Kane energy 2|p|²/m is 0.02 eV, as a mean over polarisations (0.02 along a, 0.04 along b and 0.00 along c). The first transition at that point whose mean Kane energy is 1 eV or more lies 1.60 eV higher.", "Direct absorption that is under 1 per μm, but can still matter in a thick piece, begins at the least direct gap of 1.28 eV.", "The polarisations' onsets lie close together: their spread, from where one reaches 1 per μm to where all do, is 0.03 eV.", "Up to 8 eV, the mean ε₂, smoothed, has peaks of 10 at 3.2 eV, 8.4 at 4.5 eV and 7.6 at 7.3 eV.", "Light of 589 nm lies above the direct gap, so the index there is the real part of a complex one, which we haven't tested and which can change fast with the wavelength. The mean index doesn't rise from 656 nm to 486, where it is 3.96 and 3.61, so it has no Abbe number.", "Sunlight (AM1.5G) offers 42.3 mA/cm² above the band gap of 1.15 eV, of which a film 500 nm thick on a mirror, with no reflection at its front, absorbs 26.9 by direct transitions. With only the radiative loss of a perfect absorber with that gap, a film's efficiency would be 21.0%.", "The order of its spins splits polarisations that the given structure makes alike, so the spread of the onsets is unsure, and the birefringence may owe something to that order.", "The remaining notes are on the crystal's structure and ground state.", "Without a U, the gap in r²SCAN of a compound with moments on an open d shell can be several times too narrow."]}, "run_times": {"this_property": ["HSE06 single point with band energies (16 atoms, 32 k-points, bands at 4 k-points, spin-polarised): 30 s on 16 vCPUs (AMD EPYC).", "r²SCAN single point with independent-particle optics, 2 runs (16 atoms, 192 k-points, spin-polarised): 27 s (1 k-point for the optics, 89 empty bands) and 33 min (116 empty bands) on 16 vCPUs (AMD EPYC).", "Together these used 9.0 vCPU-hours."]}}